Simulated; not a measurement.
{"formula": "Fe2TaGe", "space_group": "Fm-3m", "property": "altermagnetism and spin splitting", "method": {"name": "r²SCAN", "program": "dft", "known_error": "Its classing of a given order agreed with a second analysis for all 137 antiferromagnets in our tests, so it is as sure as the calculated order and structure."}, "notes": ["The values leave out spin–orbit coupling.", "The remaining notes are on the crystal's structure and ground state.", "r²SCAN puts the magnetic metals Cr, Fe and Co too low in energy beside many of their compounds, so one that has been made can seem unstable, most of all where that element is among its competing phases.", "r²SCAN can give a metal moments that are too large, or that the real one lacks, and can choose the wrong order."], "caution": "The crystal's structure or ground state is in some doubt; see the notes after the results.", "structure": {"cell": {"a": 5.929}, "sites": [["Fe", "8c", 0.25, 0.25, 0.25], ["Ta", "4a", 0, 0, 0], ["Ge", "4b", 0.5, 0.5, 0.5]], "relaxed_in": "r²SCAN", "starting_structure": "a calculated one from the Open Quantum Materials Database"}, "values": {"is_altermagnet": false, "largest_spin_moment_within_a_sphere_μB": 1.6}, "ground_state": {"method": "r²SCAN", "program": "dft", "energy_above_hull_meV_per_atom": 108, "magnetic_order": "antiferromagnetic"}, "notes_on_the_results": {"notes": ["In the calculated order, spins are opposed in 1/3 of the Fe–Fe pairs at 2.96 Å and in 2/3 at 4.19 Å. The real crystal's pattern can be another.", "It isn't an altermagnet, since a translation takes one spin's atoms to the other's, which makes the two spins' bands the same at every k-point. None of the orders that were searched is one.", "The remaining notes are on the crystal's structure and ground state.", "In its magnetic order, a distortion strains the crystal by up to 2.7%, which is averaged out in the structure that is given."]}}